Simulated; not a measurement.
{"formula": "MgRh2Zn6", "space_group": "C2/m", "property": "relaxed structure and formation energy", "method": {"name": "r²SCAN", "program": "dft", "known_error": "On alloys and other crystals with few anions or none in our tests, it missed measured formation enthalpies by 0.05 eV per atom and volumes by 1.5% on average. Its competing phases and elements may have used any of our builds. Put on one zero, their energies agreed within 0.13 meV per atom in nine of ten, but about one magnetic run in fifty ended in another state."}, "notes": ["A learned potential took the relaxation's first steps, and DFT finished it. No distortion of lower symmetry was looked for, except any that an order of spins or orbitals brings, so the crystal may be unstable against one.", "The hull is built from a list of measured and predicted phases of these elements, in the same method. Most of those were relaxed by a learned potential and then loosely by DFT, which in a few left the potential's cell as it was.", "In our tests the cohesive energies of 22 transition metals missed by 0.4 eV per atom on average, and a compound carries its elements' errors in proportion.", "The states at the Fermi level are averaged over about 0.1 eV.", "A label such as Zn1 counts that element's sites, in the structure's order.", "The formation energy is relative to hcp Mg, fcc Rh and hcp Zn.", "Our list of phases has no other structure of this formula, so none was compared."], "values": {"formation_energy_eV_per_atom": -0.308, "energy_above_hull_meV_per_atom": 82, "cohesive_energy_eV_per_atom": 2.69, "band_gap_eV": 0.0, "states_at_fermi_level_per_eV_per_atom": 0.31, "unenhanced_sommerfeld_coefficient_mJ_per_K2_per_mol_of_atoms": 0.74, "density_g_per_cm3": 8.21, "volume_Å3_per_atom": 13.98, "magnetic_order": "none", "dimensions_of_bonding": 3, "is_polar": false, "nearest_neighbours_Å": {"Zn–Zn": 2.58, "Rh–Zn": 2.62, "Mg–Rh": 2.65}, "neighbours": {"Mg": "4 Rh at 2.65 Å and 8 Zn (4 at 2.72 and 4 at 2.78 Å) [cuboctahedron]", "Rh": "9 Zn at 2.62 to 2.79 Å, 2 Mg at 2.65 Å and 1 Rh at 2.88 Å [cuboctahedron]", "Zn1": "7 Zn at 2.58 to 2.83 Å, 4 Rh (2 at 2.62 and 2 at 2.71 Å) and 1 Mg at 2.78 Å [cuboctahedron]", "Zn2": "8 Zn at 2.62 to 2.76 Å, 3 Rh (2 at 2.66 and 1 at 2.68 Å) and 1 Mg at 2.78 Å [cuboctahedron]", "Zn3": "8 Zn at 2.67 to 2.83 Å, 2 Mg at 2.72 Å and 2 Rh at 2.75 and 2.79 Å [cuboctahedron]"}, "shortest_distances_of_other_pairs_Å": {"Mg–Mg": 3.68}, "lowest_mixture_of_other_formulas": [{"formula": "RhZn3", "space_group": "I4/mmm", "share_of_atoms": 0.667, "formation_energy_eV_per_atom": -0.386, "structure_is_from": "Alexandria"}, {"formula": "Mg2RhZn3", "space_group": "R-3m", "share_of_atoms": 0.333, "formation_energy_eV_per_atom": -0.399, "structure_is_from": "Alexandria"}], "energy_above_that_mixture_meV_per_atom": 82}, "structure": {"cell": {"a": 11.877, "b": 3.676, "c": 6.11, "beta": 109.32}, "sites": [["Mg", "2a", 0, 0, 0], ["Rh", "4i", 0.4392, 0, 0.6687], ["Zn", "4i", 0.1044, 0, 0.6551], ["Zn", "4i", 0.2242, 0, 0.3383], ["Zn", "4i", 0.3319, 0, 0.0039]], "relaxed_in": "r²SCAN", "before_relaxation": {"source": "a calculated one from the Alexandria database", "space_group": "C2/m", "cell": {"a": 12.098, "b": 3.684, "c": 6.234, "beta": 109.28}, "sites": [["Mg", "2a", 0, 0, 0], ["Rh", "4i", 0.4384, 0, 0.6686], ["Zn", "4i", 0.1031, 0, 0.6556], ["Zn", "4i", 0.2241, 0, 0.3389], ["Zn", "4i", 0.3325, 0, 0.0035]]}}, "notes_on_the_results": {"notes": ["No lower state came from starting with parallel or opposed spins."]}, "run_times": {"relaxation_and_ground_state": ["The learned potential PET-MAD, first guess at the structure, which DFT may not use (9 atoms): 12 s on 4 vCPUs (AMD EPYC).", "r²SCAN single point, 4 runs (9 atoms): from 12 s (270 k-points, light settings) to 14 s (240 k-points, light settings) on 4 vCPUs, summing to 53 s.", "r²SCAN single point, 9 runs: from 6 s (9 atoms, 270 k-points, spin-polarised, light settings) to 16 s (18 atoms, 144 k-points, spin-polarised, light settings) on 16 vCPUs, summing to 88 s.", "r²SCAN relaxation, 2 runs (9 atoms, 5 steps): 10 s (300 k-points) and 31 s (784 k-points) on 16 vCPUs.", "r²SCAN single point with band energies (9 atoms, 432 k-points, bands at 465 k-points): 19 s on 16 vCPUs (AMD EPYC).", "Together these used 44 vCPU-minutes."]}}